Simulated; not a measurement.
{"formula": "CuZnV2O7", "space_group": "C2", "property": "surface energy and band edges", "of": {"face": "(0 0 1)", "terminations": ["Zn, with O at 0.78 Å beneath it as cut", "Cu, with O at 0.83 Å beneath it as cut"]}, "method": {"name": "r²SCAN on a slab, with HSE06 for the band edges that are marked so", "program": "dft", "known_error": "Magnets with a gap are untested, and on ten faces of other crystals ionisation energies were on average 0.8 eV too low in r²SCAN and 0.4 eV off in HSE06, and up to 1.7 and 1.1 too low."}, "notes": ["The slab was started in the crystal's magnetic order, and no other was tried at the face.", "The band edges are the crystal's own, and leave out the face's states in the gap, which either side may hold.", "The moments are sizes, for each element's outermost atoms, however deep those lie. Each is within a sphere whose radius is about 0.4 of its atom's shortest bond, so a change in that bond at the face changes the value by that alone.", "The cut breaks 6.5 Cu–O (1.95 to 1.97 Å) and 6.5 Zn–O (1.98 to 2.01 Å) bonds per nm², for the two new faces together.", "The slab's two sides differ, so its energy and stress are their means, and any pair of numbers is in the order of the terminations.", "The slab's atoms weren't shaken in DFT, so any distortion that orders the orbitals at the face may have been missed. In our tests with a U on six faces whose ions have a choice of orbitals, shaking lowered two surface energies, by 12 and 23%.", "The slab is bare and stoichiometric. A learned potential (PET-OMat) chose its cut and starting positions, from which r²SCAN relaxed it, with its middle held. A reconstruction may have been missed.", "The remaining notes are on the crystal's structure and ground state.", "r²SCAN can choose the wrong magnetic order, or give one to a crystal that really has none."], "caution": "The crystal's structure or ground state is in some doubt; see the notes after the results.", "structure": {"cell": {"a": 7.597, "b": 8.092, "c": 10.089, "beta": 110.5}, "sites": [["Cu", "4c", 0.197, 0, 0.2369], ["Zn", "4c", 0.1636, 0.8539, 0.7289], ["V", "4c", 0.2254, 0.6544, 0.036], ["V", "4c", 0.2387, 0.1866, 0.5435], ["O", "2a", 0, 0.564, 0], ["O", "2b", 0, 0.2428, 0.5], ["O", "4c", 0.1209, 0.8399, 0.3532], ["O", "4c", 0.1133, 0.0309, 0.8508], ["O", "4c", 0.2376, 0.1809, 0.1246], ["O", "4c", 0.2146, 0.6602, 0.6097], ["O", "4c", 0.2239, 0.511, 0.367], ["O", "4c", 0.2717, 0.3368, 0.8885]], "relaxed_in": "r²SCAN", "starting_structure": "a calculated one from the Materials Project", "slab": {"atoms": 66, "thickness_A": 28.3, "surface_cell": {"a": 5.55, "b": 5.55, "gamma": 93.6}}}, "values": {"mean_surface_energy_J_per_m2": 0.66, "ionisation_energy_eV": [6.41, 7.08], "electron_affinity_eV": [5.13, 5.8], "ionisation_energy_hse06_eV": [7.45, 8.06], "electron_affinity_hse06_eV": [4.12, 4.74], "empty_surface_states_below_conduction_bottom_eV": 0.21, "mean_tensile_surface_stress_averaged_over_directions_N_per_m": -1.4, "outer_atoms_move_out_from_slab_middle_A": [{"Zn": -0.75}, {"Cu": -0.9}], "moment_within_spheres_of_topmost_atoms_μB": [{"Cu": 0.68}, {"Cu": 0.58}], "their_moment_within_spheres_in_the_crystal_μB": [{"Cu": 0.68}, {"Cu": 0.68}]}, "ground_state": {"method": "r²SCAN", "program": "dft", "energy_above_hull_meV_per_atom": 3, "magnetic_order": "ferromagnetic"}, "notes_on_the_results": {"notes": ["The remaining notes are on the crystal's structure and ground state.", "Without a U, the gap in r²SCAN of a compound with moments on an open d shell can be several times too narrow."]}, "run_times": {"this_property": ["The learned potential PET-OMat, first guess at the structure, which DFT may not use (22 atoms): 10 s on 4 vCPUs (Intel Xeon).", "The learned potential PET-OMat, screening and relaxations of candidate slabs, 6 runs: from 2.2 min (at most 96 atoms, 1 face) to 11 min (at most 96 atoms, 13 faces) on 16 vCPUs, summing to 29 min.", "r²SCAN single point, 16 runs (spin-polarised): from 11 s (22 atoms, 48 k-points) to 8.4 min (66 atoms, 8 k-points, cell with vacuum) on 16 vCPUs, summing to 41 min.", "r²SCAN single point, 2 runs (22 atoms, 40 k-points, spin-polarised): 58 s each on 4 vCPUs (Intel Xeon).", "r²SCAN relaxation in a fixed cell, 4 runs (spin-polarised, cell with vacuum): from 83 s (66 atoms, 9 k-points, 6 steps) to 2.8 min (66 atoms, 12 k-points, 8 steps) on 16 vCPUs, summing to 8.1 min.", "r²SCAN single point with band energies, 2 runs (66 atoms, spin-polarised, cell with vacuum): 3.1 min (18 k-points, bands at 22 k-points) and 6.2 min (16 k-points, bands at 38 k-points) on 16 vCPUs (AMD EPYC).", "r²SCAN single point with band energies (22 atoms, 30 k-points, bands at 1 k-point, spin-polarised): 36 s on 4 vCPUs (Intel Xeon).", "HSE06 single point with band energies (22 atoms, 30 k-points, bands at 3 k-points, spin-polarised): 51 s on 16 vCPUs (AMD EPYC).", "HSE06 single point (44 atoms, 9 k-points, spin-polarised, cell with vacuum): 3.0 min on 16 vCPUs (AMD EPYC).", "Together these used 25 vCPU-hours.", "These runs were for 5 cuts of its faces together."]}}